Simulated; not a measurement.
{"formula": "La2Al7", "space_group": "P-3m1", "property": "relaxed structure and formation energy", "method": {"name": "r²SCAN", "program": "dft", "known_error": "On alloys and other crystals with few anions or none in our tests, it missed measured formation enthalpies by 0.05 eV per atom and volumes by 1.5% on average. Its competing phases and elements may have used any of our builds. Put on one zero, their energies agreed within 0.13 meV per atom in nine of ten, but about one magnetic run in fifty ended in another state."}, "notes": ["A learned potential took the relaxation's first steps, and DFT finished it. No distortion of lower symmetry was looked for, except any that an order of spins or orbitals brings, so the crystal may be unstable against one.", "The hull is built from a list of measured and predicted phases of these elements, in the same method. Most of those were relaxed by a learned potential and then loosely by DFT, which in a few left the potential's cell as it was.", "The states at the Fermi level are averaged over about 0.1 eV.", "A label such as Al1 counts that element's sites, in the structure's order.", "The formation energy is relative to double hcp La and fcc Al.", "Our list of phases has no other structure of this formula, so none was compared."], "values": {"formation_energy_eV_per_atom": -0.396, "energy_above_hull_meV_per_atom": 33, "cohesive_energy_eV_per_atom": 4.06, "band_gap_eV": 0.0, "states_at_fermi_level_per_eV_per_atom": 0.34, "unenhanced_sommerfeld_coefficient_mJ_per_K2_per_mol_of_atoms": 0.81, "density_g_per_cm3": 4.06, "volume_Å3_per_atom": 21.19, "magnetic_order": "none", "dimensions_of_bonding": 3, "is_polar": false, "nearest_neighbours_Å": {"Al–Al": 2.7, "La–Al": 3.25}, "neighbours": {"La": "15 Al at 3.25 to 3.59 Å and 3 La at 3.88 Å", "Al1": "6 Al at 2.75 Å and 6 La at 3.59 Å [icosahedron]", "Al2": "7 Al (5 at 2.70 to 2.84 and 2 at 3.21 Å) and 4 La (2 at 3.25, 1 at 3.31 and 1 at 3.54 Å)"}, "lowest_mixture_of_other_formulas": [{"formula": "La3Al11", "space_group": "Immm", "share_of_atoms": 0.778, "formation_energy_eV_per_atom": -0.414, "structure_is_from": "the Materials Project"}, {"formula": "LaAl3", "space_group": "P6_3/mmc", "share_of_atoms": 0.222, "formation_energy_eV_per_atom": -0.481, "structure_is_from": "the Materials Project"}], "energy_above_that_mixture_meV_per_atom": 33}, "structure": {"cell": {"a": 6.05, "c": 6.017}, "sites": [["La", "2d", "1/3", "2/3", 0.1407], ["Al", "1a", 0, 0, 0], ["Al", "6i", 0.1769, 0.8231, 0.6628]], "relaxed_in": "r²SCAN", "before_relaxation": {"source": "a calculated one from the Open Quantum Materials Database", "space_group": "P-3m1", "cell": {"a": 6.076, "c": 6}, "sites": [["La", "2d", "1/3", "2/3", 0.1427], ["Al", "1a", 0, 0, 0], ["Al", "6i", 0.1772, 0.8228, 0.664]]}}, "notes_on_the_results": {"notes": ["The relaxed crystal is itself among the listed phases, one from OQMD.", "No lower state came from starting with parallel or opposed spins."]}, "run_times": {"relaxation_and_ground_state": ["The learned potential PET-MAD, first guess at the structure, which DFT may not use (9 atoms): 11 s on 4 vCPUs (AMD EPYC).", "r²SCAN single point, 8 runs: from 4 s (9 atoms, 180 k-points, light settings) to 27 s (9 atoms, 180 k-points, spin-polarised, light settings) on 4 vCPUs, summing to 87 s.", "r²SCAN single point, 3 runs: from 7 s (9 atoms, 8×8×8 k-mesh) to 9 s (18 atoms, 90 k-points, spin-polarised, light settings) on 16 vCPUs (AMD EPYC), summing to 23 s.", "r²SCAN relaxation (9 atoms, 180 k-points, 6 steps): 12 s on 4 vCPUs (Intel Xeon 6975P-C).", "r²SCAN single point with band energies (9 atoms, 336 k-points, bands at 177 k-points): 40 s on 4 vCPUs (Intel Xeon Platinum 8259CL).", "Together these used 16 vCPU-minutes."]}}